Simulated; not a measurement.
{"formula": "DyOF", "space_group": "R-3m", "property": "point defect", "of": {"defect": "Hf on Dy's site"}, "method": {"name": "r²SCAN supercell at one k-point, searched from several starting structures in PBEsol, corrected for its size, and set against HSE06's band edges", "program": "VASP 6.6.1, with our DFT code for the band edges and the permittivity, and pydefect 0.10.1 for the correction"}, "notes": ["Charges from +1 to −1 were calculated, in a supercell of 66 atoms whose images lie 10.0 Å apart. There, at one mean-value k-point, away from Γ, VASP relaxed eleven defect structures with PBEsol, and then, with r²SCAN, the best at each charge that the defect held. A relaxation stops, often at its first step in the second functional, once it is predicted to gain under 4 meV more in the first or 8 meV in the second, and that gain is counted. One that runs out of steps may have up to 50 meV left. The size correction (after Kumagai and Oba) uses a static permittivity of 11.8 to 12.5 by axis.", "Aligned by the mean electrostatic potential, HSE06's valence-band top lies 0.73 eV below r²SCAN's, and its conduction-band bottom 0.37 eV above r²SCAN's, whose gap is 5.56 eV with the supercell's settings. The 4f electrons of Dy are held in the core, so any band edge, level or trapping that they would bring is left out. Unless it is said below, a deep level stays put while those edges move, so its depth changes by that edge's shift.", "Where Hf has a partly filled d or f shell, its levels are less sure, since r²SCAN misplaces such a shell.", "Each charge's spin was chosen at a k-point that splits degenerate levels, and in PBEsol unless another came close there, so a higher one may be the true one. Only the nearest neighbours are listed, so longer bonds may be left out. HSE06 often makes so wide a gap too narrow, by a few tenths of an eV or, in the widest, by over 2 eV, so levels may lie further from one edge or both than is given, and one just inside the true gap may be missed. The edges' error also passes into the formation energies of charged states, and of those with a shallow or localised carrier.", "Spin–orbit coupling is left out, though it is strong in the 5d shell of Hf, so any level or spin that involves that shell is less sure.", "The remaining notes are on the crystal's structure and ground state.", "Dy is calculated as trivalent, with its 4f electrons held in the core, so their moment and levels are left out. Its PAW file is pslibrary's, regenerated with an added f projector that was set by agreement with VASP.", "The gap in r²SCAN is usually too narrow, but the 4f levels that are left out, above all Pr's and Tb's, can really lie inside a wide gap, and make the real one narrower still."], "caution": "Some of these results are doubtful; see the notes after them.", "values": {"host_band_gap_eV": 6.66, "stable_charges": null, "transition_levels": [{"charges": "+1/0", "above_valence_band_eV": null, "below_conduction_band_eV": null}, {"charges": "0/-1", "above_valence_band_eV": null, "below_conduction_band_eV": null}], "formation_energy_with_fermi_level_at_valence_band_top_eV": {"+1": -4.25, "0": null, "-1": 7.39}, "formation_energy_with_fermi_level_in_mid_gap_eV": -0.92, "growth_for_these_energies": {"favours_the_defect": "most", "chemical_potentials_from_elements_at_0_K_eV": {"Hf": -0.06, "Dy": -1.53}, "in_equilibrium_with": ["solid Dy₃O₂F₅ (structure by analogy)", "solid HfO₂ from the Materials Project", "solid Hf₆O (structure by analogy)"]}, "unpaired_electrons_outside_4f_shells": {"+1": 0, "0": 1, "-1": 0}}, "structure": {"cell": {"a": 3.789, "c": 18.845}, "sites": [["Dy", "6c", 0, 0, 0.2417], ["O", "6c", 0, 0, 0.1213], ["F", "6c", 0, 0, 0.3696]], "relaxed_in": "r²SCAN", "starting_structure": "a calculated one from the Materials Project"}, "ground_state": {"method": "r²SCAN", "program": "our DFT code", "energy_above_hull_meV_per_atom": 0, "magnetic_order_without_4f_moments": "none"}, "notes_on_the_results": {"notes": ["The charges' crossing (+1/−1) lies 5.82 eV above the valence-band top.", "At a charge of +1, it has 4 O at 2.05 to 2.08 Å and 4 F at 2.38 to 2.46 Å, where Dy had 4 O at 2.26 Å and 4 F at 2.42 Å. At a charge of −1, it has 4 O at 2.04 to 2.23 Å and 2 F at 2.26 to 2.57 Å, where Dy had 4 O at 2.26 Å and 4 F at 2.42 Å (of which 2 F are now 2.82 Å away), and lies 0.4 Å off the site. At a charge of 0 the defect has the localised electron. 52% of its orbital is on one Hf. The Hf's 4 bonds to O, of 2.05 to 2.08 Å, lengthen by between 0.02 and 0.16 Å, and its 4 bonds to F, of 2.38 to 2.46 Å, change by between −0.14 and +0.21 Å. The Hf moves 0.19 Å relative to those neighbours.", "The following capture's numbers are only for information, and aren't settled, since the energy of one of its two charges isn't. At a charge of 0 the defect can capture a hole from the valence-band top, which frees 5.50 eV. The atoms then move, by 2.9 amu^½ Å in mass-weighted distance, and give 1.34 eV to phonons, so the emission peaks at 4.16 eV. Of that relaxation, 0.45 eV is the correction for the cell's size, mostly for the ions' polarisation beyond it. The motion and its forces are only those within the cell. By the forces that set off that motion, the phonons' mean energy is 59 meV, and so the Huang–Rhys factor is 23. That makes the band 0.66 eV wide at half its height in the cold, and 0.73 eV at 300 K. The two states' parabolas cross 3.2 eV up, which is the classical barrier to capture without light. Any error in HSE06's gap passes into these energies.", "At a charge of 0 the electron settles deeply on Hf, whose empty d levels r²SCAN may put far too low, so that charge's energy and levels aren't settled.", "These numbers aren't settled, and are only for information. The charges that came out stable are +1, 0 and −1. With the Fermi level at the valence-band top, the formation energy came out at 1.25 eV at a charge of 0. A localised carrier's energy is from an orbital of the distorted cell without it, and moves with its band edge from r²SCAN to HSE06. Counted from the valence-band top, the runs put the level (+1/0) at 5.50 eV and the level (0/−1) at 6.15 eV.", "F₂ and O₂ are taken as no richer than at 1000 K and 1 bar, and all else is at 0 K. With the Fermi level less than 4.25 eV above the valence-band top its energy is below zero, so it would form until it had pushed the Fermi level back."], "on_the_method": {"known_error": "Twenty donors' levels were 0.15 eV from measured ones on average, but the seven deeper than 0.1 eV were 0.4 off and the worst 1.4; formation energies were 0.5 eV off for Schottky and Frenkel pairs, nearly all in halides, and a like calculation of neutral oxygen vacancies was 0.8 eV off."}}, "run_times": {"this_property": ["Our DFT code, r²SCAN single point (6 atoms, 108 k-points): 5 s on 4 vCPUs (Intel Xeon).", "Our DFT code, HSE06 single point with band energies (6 atoms, 64 k-points, bands at 2 k-points): 18 s on 16 vCPUs (AMD EPYC).", "Our DFT code, r²SCAN single point with band energies (6 atoms, 256 k-points, bands at 4 k-points): 9 s on 4 vCPUs (AMD EPYC).", "Our DFT code, r²SCAN DFPT Γ-point phonons, permittivity and Born charges with their ground state (6 atoms, 108 k-points): 36 s on 4 vCPUs (AMD EPYC 9R45).", "pydefect, finite-size charge corrections, 18 runs: 2 to 3 s each on 4 vCPUs, summing to 45 s.", "Its runs, timed or not, include those on the perfect crystal, and any on an element, but not those behind its hull of competing phases."]}}